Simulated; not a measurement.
{"formula": "Cs4SrSn3Te9", "space_group": "R3", "property": "relaxed structure and formation energy", "method": {"name": "r²SCAN+rVV10", "program": "dft"}, "notes": ["A learned potential took the relaxation's first steps, and DFT finished it. No distortion of lower symmetry was looked for, except any that an order of spins or orbitals brings, so the crystal may be unstable against one.", "The values with spin–orbit coupling rest on a further run, with no atom moved. All the others leave it out.", "The hull is built from a list of measured and predicted phases of these elements, in the same method. Most of those were relaxed by a learned potential and then loosely by DFT, which in a few left the potential's cell as it was.", "A label such as Cs1 counts that element's sites, in the structure's order.", "Our list of phases has no other structure of this formula, so none was compared.", "The gap in r²SCAN+rVV10 is typically 20 to 30% too narrow, by our tests."], "values": {"formation_energy_eV_per_atom": -0.908, "energy_above_hull_meV_per_atom": 0, "cohesive_energy_eV_per_atom": 3.14, "band_gap_eV": 1.5, "gap_is_direct": false, "least_direct_gap_eV": 1.54, "density_g_per_cm3": 4.9, "volume_Å3_per_atom": 42.34, "magnetic_order": "none", "formation_energy_with_spin_orbit_eV_per_atom": -0.905, "band_gap_with_spin_orbit_eV": 1.4, "least_direct_gap_with_spin_orbit_eV": 1.45, "dimensions_of_bonding": 3, "is_polar": true, "nearest_neighbours_Å": {"Sn–Te": 2.71, "Sr–Te": 3.33, "Cs–Te": 3.9}, "neighbours": {"Cs1": "9 Te (3 at 4.04, 3 at 4.07 and 3 at 4.25 Å)", "Cs2": "8 Te at 3.90 to 4.15 Å [1 more Te at 4.80 Å]", "Sr": "6 Te (3 at 3.33 and 3 at 3.34 Å) [SrTe₆ octahedron, angles 73 to 102°]", "Sn": "4 Te at 2.71 to 2.82 Å [SnTe₄ tetrahedron, angles 99 to 121°]", "Te1 and Te3": "1 Sn at 2.71 to 2.73 Å, 1 Sr at 3.33 to 3.34 Å and 4 Cs at 3.90 to 4.10 Å", "Te2": "2 Sn at 2.79 and 2.82 Å (105° apart) and 3 Cs (1 at 4.10, 1 at 4.15 and 1 at 4.25 Å)"}, "lowest_mixture_of_other_formulas": [{"formula": "Cs2SnTe4", "space_group": "Pnma", "share_of_atoms": 0.577, "formation_energy_eV_per_atom": -0.778, "structure_is_from": "the Materials Project"}, {"formula": "Cs3SnTe3", "space_group": "C2/c", "share_of_atoms": 0.165, "formation_energy_eV_per_atom": -1.072, "structure_is_from": "the Materials Project"}, {"formula": "SnTe", "space_group": "Fm-3m", "share_of_atoms": 0.141, "formation_energy_eV_per_atom": -0.283, "structure_is_from": "the Materials Project"}, {"formula": "SrTe", "space_group": "Fm-3m", "share_of_atoms": 0.118, "formation_energy_eV_per_atom": -2.04, "structure_is_from": "the Materials Project"}], "energy_above_that_mixture_meV_per_atom": -2}, "structure": {"cell": {"a": 15.466, "c": 10.424}, "sites": [["Cs", "3a", 0, 0, 0], ["Cs", "9b", 0.0067, 0.4455, 0.301], ["Sr", "3a", 0, 0, 0.4497], ["Sn", "9b", 0.0164, 0.5724, 0.9097], ["Te", "9b", 0.0228, 0.1932, 0.2813], ["Te", "9b", 0.0292, 0.5919, 0.6436], ["Te", "9b", 0.1686, 0.1141, 0.6812]], "relaxed_in": "r²SCAN+rVV10", "before_relaxation": {"source": "a guess, made by putting other elements into another crystal's structure, and relaxing or resizing it with learned potentials", "space_group": "R3", "cell": {"a": 15.682, "c": 10.486}, "sites": [["Cs", "3a", 0, 0, 0], ["Cs", "9b", 0.0087, 0.447, 0.3047], ["Sr", "3a", 0, 0, 0.4504], ["Sn", "9b", 0.0167, 0.5723, 0.9106], ["Te", "9b", 0.0244, 0.1922, 0.2811], ["Te", "9b", 0.0278, 0.593, 0.645], ["Te", "9b", 0.1703, 0.1138, 0.6788]]}}, "notes_on_the_results": {"notes": ["Through its 6 Te, Sr shares corners with 6 Sn. Through its 4 Te, Sn shares corners with 2 Sr and 2 Sn (Sn–Te–Sn 105°). That count leaves out Cs.", "The formation energy is relative to bcc Cs, fcc Sr (ferromagnetic in r²SCAN+rVV10, unlike the real metal; the moments lower that metal by about 8 meV per Sr atom), grey Sn and trigonal Te.", "The relaxed crystal is itself among the listed phases, one built by analogy with a form of Cs₄SrSn₃Se₉.", "No moments survive from a start with parallel spins.", "The band gap is indirect, from a point near k = (0.08, 0.38, 0.05) to the zone-boundary point k = (0.5, 0.5, 0). At their nearest, the two edges' k-points lie 0.23 Å⁻¹ apart. The least direct gap lies at the zone-boundary point k = (0.5, 0.5, 0). Here k is in the reciprocal axes of the conventional cell."], "on_the_method": {"known_error": "On compounds with a large volume per atom in our tests, it missed measured formation enthalpies by 0.06 eV per atom and volumes by 1.7% on average. Its competing phases and elements may have used any of our builds. Put on one zero, their energies agreed within 0.13 meV per atom in nine of ten, but about one magnetic run in fifty ended in another state."}}, "run_times": {"relaxation_and_ground_state": ["The learned potential PET-MAD, first guess at the structure, which DFT may not use (17 atoms): 9 s on 4 vCPUs (AMD EPYC).", "r²SCAN+rVV10 single point (17 atoms, 3×3×3 k-mesh, spin-polarised): 22 s on 16 vCPUs (Intel Xeon).", "r²SCAN+rVV10 single point (17 atoms, 2×2×2 k-mesh): 20 s on 4 vCPUs (Intel Xeon).", "r²SCAN+rVV10 relaxation, 2 runs (17 atoms): 16 s (3×3×3 k-mesh, 7 steps) and 20 s (4×4×4 k-mesh, 2 steps) on 16 vCPUs.", "r²SCAN+rVV10 single point with band energies, 3 runs (17 atoms, 3×3×3 k-mesh): from 25 s (bands at 19 k-points) to 38 s (bands at 78 k-points) on 16 vCPUs (Intel Xeon), summing to 97 s.", "r²SCAN+rVV10+SOC single point with band energies (17 atoms, 2×2×2 k-mesh, bands at 10 k-points): 45 s on 16 vCPUs (Intel Xeon).", "Together these used 55 vCPU-minutes."]}}